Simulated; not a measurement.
{"material": "amorphous Sn₆₅In₂₅Ga₁₀ oxide", "nominal_atomic_percent": {"Ga": 3.54, "In": 8.85, "O": 64.6, "Sn": 23.01}, "how_its_cells_were_made": "The learned potential PET-MAD-S 1.6 cooled 6 melts of about 100 atoms (starting temperature 3600 to 3900 K) at 78 to 85 K/ps, with its pressure corrected to DFT's, to 45% of their starting temperature, and then to 300 K in a few ps. VASP, in r²SCAN+rVV10 without spin, then relaxed each glass's atoms and volume at 0 K. Springs kept the hot anions from pairing. So fast a quench leaves more disorder than a real glass has, and the composition may really crystallise or unmix.", "cell": "Number 4 of 6. One cell's values scatter about the glass's.", "atoms_in_the_cell": {"Ga": 4, "In": 10, "O": 67, "Sn": 23}, "structure": {"method": "A learned potential's quench, last relaxed in r²SCAN+rVV10 by our DFT code.", "cubic_cell_side_angstrom": 11.055, "positions_angstrom": {"Ga": [[8.33, 5.96, 5.77], [3.76, 2.31, 1.73], [4.97, 9.45, 3.03], [7.05, 10.54, 0.77]], "In": [[7.92, 3.8, 0.82], [5.16, 7.12, 4.66], [0.99, 6.39, 10.55], [2.78, 5.68, 2.74], [7.4, 9.61, 5.57], [3.71, 7.94, 0.34], [5.99, 1.24, 6.64], [1.64, 8.84, 2.78], [9.48, 0.91, 7.97], [6.21, 1.92, 10.01]], "O": [[1.39, 10.11, 4.53], [0.94, 4.37, 0.34], [4.86, 7.62, 2.41], [6.85, 8.68, 0.35], [6.23, 3.88, 10.57], [0.25, 4.32, 5.67], [1.78, 6.11, 6.89], [2.33, 1.11, 1.45], [7.98, 7.76, 6.3], [2.5, 7.48, 9.66], [9.23, 9.83, 4.46], [4.91, 6.24, 0.3], [10.32, 2.91, 8.03], [4.09, 9.17, 4.68], [9.64, 4.26, 1.9], [7.3, 1.77, 0.96], [3.79, 0.67, 6.41], [7.53, 6.21, 10.83], [3.35, 9.59, 1.82], [4.94, 2.32, 8.24], [6.7, 0.45, 4.86], [2.74, 0.18, 9.2], [1.52, 9.83, 10.9], [1.13, 10.77, 7.05], [10.96, 8.12, 6.1], [0.36, 5.11, 9.0], [7.65, 1.99, 8.11], [4.44, 1.62, 0.08], [9.33, 10.03, 7.12], [4.46, 5.27, 3.82], [10.83, 2.0, 0.5], [5.33, 7.49, 8.81], [10.82, 7.92, 2.96], [5.64, 3.17, 5.68], [2.82, 8.87, 7.51], [10.81, 0.14, 9.43], [10.25, 6.72, 0.41], [7.87, 2.83, 3.71], [0.11, 10.44, 2.25], [4.52, 9.6, 10.38], [2.63, 3.62, 2.28], [9.01, 3.8, 10.05], [1.66, 2.8, 8.9], [8.49, 3.93, 6.04], [8.14, 10.8, 2.26], [6.93, 10.97, 10.04], [6.64, 4.84, 7.98], [9.68, 6.05, 4.48], [2.94, 3.4, 6.74], [6.87, 5.02, 2.22], [8.1, 8.4, 9.04], [5.61, 10.88, 2.03], [4.51, 6.26, 6.43], [8.39, 7.5, 2.08], [10.96, 2.26, 3.51], [9.99, 1.2, 5.87], [2.17, 7.2, 4.2], [4.02, 5.14, 8.75], [2.08, 7.06, 1.3], [6.77, 5.72, 4.89], [0.68, 5.25, 3.08], [9.47, 9.62, 0.44], [6.23, 10.22, 7.34], [10.94, 8.24, 9.03], [6.48, 8.67, 3.97], [9.24, 5.9, 7.51], [5.24, 2.49, 2.9]], "Sn": [[6.48, 6.85, 1.52], [10.75, 10.3, 5.62], [1.28, 9.73, 8.84], [9.75, 2.94, 4.87], [11.01, 0.0, 0.38], [5.84, 5.63, 9.7], [6.12, 4.1, 3.89], [2.84, 10.06, 5.9], [0.58, 3.37, 2.05], [6.19, 9.29, 9.14], [9.46, 9.36, 2.57], [8.52, 3.99, 8.07], [11.01, 3.33, 9.99], [9.53, 7.97, 7.59], [3.39, 6.98, 7.93], [0.58, 6.4, 5.15], [1.19, 4.24, 7.41], [4.81, 4.31, 7.05], [3.03, 1.71, 7.97], [3.31, 10.99, 0.17], [8.76, 7.86, 10.82], [9.99, 6.15, 2.43], [6.88, 1.22, 2.97]]}}, "density": {"method": "The volume that VASP's r²SCAN+rVV10 gave after the learned potential's quench.", "known_error": "It was 4% from the measured density (root mean square) in 45 oxide glasses and dense films.", "g_per_cm3": 6.43}, "thermal_conductivity": {"method": "Calculated by the harmonic theory of Allen and Feldman, in r²SCAN+rVV10 without spin, by our plane-wave PAW DFT code. That relaxed the cell's atoms again at its volume, to 0.003 eV/Å, and found its force constants by perturbation theory, at 500 eV and Γ. They were interpolated to 4×4×4 wavevectors, with the long-ranged forces of the Born charges. A mode's diffusivity sums its couplings to the others by the heat flux, and we gave that sum's delta function a Gaussian's standard deviation of 1 meV, which is four spacings of the lower half of the modes. The modes have Bose–Einstein statistics, and the structure is frozen at every temperature. Anharmonicity, the long free paths of sound waves, any electrons' heat and a film's interfaces are left out.", "known_error": "It usually reads low, and it failed its check on films. For about 55 bulk oxide glasses at room temperature, it gave a median 0.8 of the measured value, and 0.65 to 1.1 for eight in ten. About a quarter of those were measured as diffusivities, which we multiplied by our own heat capacities. For 19 oxide and nitride films the median was 0.8 too, but that range was 0.5 to 1.6, and it predicted the changes between one laboratory's films no better than assuming none. In–Zn and In–Ga–Zn oxides read 0.45 to 0.75, and no oxide of Hf or Zr could be checked. Other temperatures are nearly unchecked, and the cold values can be much lower still, as Si₃N₄'s was at 100 K.", "at_300_k_w_per_m_k": 0.756, "along_x_y_and_z_at_300_k_w_per_m_k": [0.683, 0.799, 0.785], "by_temperature_w_per_m_k": {"100 K": 0.411, "150 K": 0.546, "200 K": 0.641, "250 K": 0.708, "300 K": 0.756, "400 K": 0.815, "500 K": 0.848, "600 K": 0.867}}, "dielectric_response": {"method": "Perturbation theory in r²SCAN+rVV10 by our DFT code, on a shifted 2×2×2 mesh, with the ions' part from the harmonic modes at Γ. One soft mode can dominate that part in a cell.", "known_error": "These weren't themselves checked against measurements. In 356 oxide cells both constants were a median 2% above those of a method in VASP, whose static constant erred by about 25% against measured oxides. That one was 1.6 to 1.8 times too high for five of nine films with much La or Zr, and only 0.4 to 0.6 of the four highest measured constants, those of Nb₂O₅, SrTa₂O₆, LaLuO₃ and a bismuth borate.", "electronic_dielectric_constant": 4.16, "static_dielectric_constant": 13.1, "mean_born_charges_e": {"Ga": 3.01, "In": 3.36, "O": -2.08, "Sn": 4.07}}, "run_times": ["r²SCAN+rVV10 relaxation, perturbation theory with a field and Allen–Feldman sums in our DFT code (104 atoms): 822 s on 16 vCPUs (AMD EPYC)."]}